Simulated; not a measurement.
{"formula": "Cs2Cd2Se2S", "space_group": "C2/m", "property": "orbital make-up of the electronic states", "method": {"name": "r²SCAN+rVV10, with Löwdin's projections of the states", "program": "our DFT code", "known_error": "In our tests on 61 crystals, our DFT code and VASP agreed within 0.05 eV on a centre and 1 point on a share nine times in ten, but another choice of orbitals often changes a share by 10 to 60% of itself, and typically moves a centre by 0.1 eV, or by 0.3 for an early metal's d and 0.7 for a metal's p."}, "notes": ["Our DFT code projects the states on free atoms' orbitals, made orthogonal by Löwdin's method, and our own script averages over energy, so counts and shares are approximate.", "A shell's centre is the mean energy of the middle 80% of its filled states, over all its element's atoms, and its marks are the means around their 10% and 90% points. Its count includes its share of the bonds, so a formally empty shell has one too.", "In our tests against measurement (in arXiv:1505.05245 and arXiv:2007.11150), r²SCAN put the d states of Zn and Cd 1.6 to 3.2 eV too high.", "Energies are from the valence-band top, and states are counted down to −17 eV. A shell may have gaps between its marks, so its centre is a mean and needn't be a level. Weight in a distant band can pull a mark far out, and the centre too.", "The shares of the highest filled and the lowest empty state are means over any states that are degenerate with them. Those within 0.3 eV can differ, since a flatter band nearby can outweigh that state.", "The empty d shell of Cs isn't projected on, so the other atoms' shares take in part of that weight.", "These states are calculated without spin–orbit coupling, which would split Cs 5p and Se 4p.", "The remaining notes are on the crystal's structure and ground state.", "The gap in r²SCAN+rVV10 is typically 20 to 30% too narrow, by our tests."], "caution": "Some of these results are doubtful; see the notes after them.", "structure": {"cell": {"a": 14.252, "b": 4.4, "c": 8.711, "beta": 122.62}, "sites": [["Cs", "4i", 0.4371, 0, 0.6627], ["Cd", "4i", 0.1932, 0, 0.0742], ["Se", "4i", 0.1876, 0, 0.7515], ["S", "2a", 0, 0, 0]], "relaxed_in": "r²SCAN+rVV10", "starting_structure": "a calculated one from the Alexandria database"}, "values": {"filled_shells": {"Cs 5p": {"electrons_per_atom": 6.0, "centre_eV": -8.04, "lower_mark_eV": -8.4, "upper_mark_eV": -7.6}, "Cd 4d": {"electrons_per_atom": 10.0, "centre_eV": -7.93, "lower_mark_eV": -8.3, "upper_mark_eV": -7.6}, "Se 4p": {"electrons_per_atom": 5.2, "centre_eV": -1.68, "lower_mark_eV": -4.0, "upper_mark_eV": -0.6}, "S 3p": {"electrons_per_atom": 5.4, "centre_eV": -1.06, "lower_mark_eV": -4.1, "upper_mark_eV": -0.3}}, "shares_within_0.3_eV_of_the_valence_band_top_percent": {"S 3p": 71, "Se 4p": 23, "Cd 4d": 2, "the rest": 4}, "shares_within_0.3_eV_of_the_conduction_band_bottom_percent": {"Se 4p": 17, "S 3p": 1, "the rest": 81}, "shares_of_the_highest_filled_state_percent": {"S 3p": 64, "Se 4p": 31, "Cd 4d": 3, "the rest": 2}, "shares_of_the_lowest_empty_state_percent": {"Se 4p": 13, "the rest": 86}}, "ground_state": {"method": "r²SCAN+rVV10", "program": "our DFT code", "energy_above_hull_meV_per_atom": 19, "magnetic_order": "none"}, "notes_on_the_results": {"notes": ["The highest energy at which Cs 5p holds most of the states is −8.31 eV, with no empty range between that and the next filled states.", "The rest of the states lies in shells that aren't named, such as most elements' outer s, or in no orbital, as between the atoms. At the conduction-band bottom it is so large that the named shells are a poor description. Most metals' empty p shells aren't projected on, so their neighbours' counts and shares take in part of that weight."]}, "run_times": {"this_property": ["Our DFT code, r²SCAN+rVV10 single point with density of states (7 atoms, 7×7×7 k-mesh, 14×14×14 k-mesh for the density of states): 77 s on 16 vCPUs (Intel Xeon)."]}}